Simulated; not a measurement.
{"formula": "CdGeP2", "space_group": "I-42d", "property": "point defect", "of": {"defect": "In on Cd's site"}, "method": {"name": "HSE06 supercell at one k-point, with the atoms held where r²SCAN left them after a search in PBEsol, and corrected for its size", "program": "VASP 6.6.1, with our DFT code for the band gap and the permittivities, and pydefect 0.10.1 for the correction", "known_error": "Twenty donors' levels were 0.13 eV from measured ones on average, but the eight deeper than 0.1 eV were 0.3 off and the worst 1.2."}, "notes": ["Charges from +1 to −3 were calculated, in a supercell of 48 atoms whose images lie 10.6 Å apart. There, at one mean-value k-point, away from Γ, VASP relaxed 21 defect structures with PBEsol, and then, with r²SCAN, the best at each charge that the defect held. A relaxation stops, often at its first step in the second functional, once it is predicted to gain under 4 meV more in the first or 8 meV in the second, and that gain is counted. One that runs out of steps may have up to 50 meV left. The size correction (after Kumagai and Oba) uses a static permittivity of 13.2 to 13.3 by axis.", "A DX centre isn't ruled out, since the search has missed that deep state of charge −1 in other such donors. Only the nearest neighbours are listed, so longer bonds may be left out.", "A shallow level's depth isn't the hybrid's own, since the model takes its mass and permittivity from the study in r²SCAN.", "The remaining notes are on the crystal's structure and ground state.", "The gap in r²SCAN is typically 20 to 30% too narrow, by our tests."], "values": {"host_band_gap_eV": 1.67, "stable_charges": [1, 0], "transition_levels": [{"charges": "+1/0", "above_valence_band_eV": 1.67, "below_conduction_band_eV": 0.0, "kind": "shallow donor"}]}, "measured": ["Measured on CdGeP2 (I-42d): defect level below the conduction band 0.25 eV (for In, 2.4 to 300 K, donor, transport)."], "structure": {"cell": {"a": 5.76, "c": 10.828}, "sites": [["Cd", "4a", 0, 0, 0], ["Ge", "4b", 0, 0, 0.5], ["P", "8d", 0.2834, 0.25, 0.125]], "relaxed_in": "r²SCAN", "starting_structure": "a measured one from the Crystallography Open Database"}, "ground_state": {"method": "r²SCAN", "program": "our DFT code", "energy_above_hull_meV_per_atom": 0, "magnetic_order": "none"}, "notes_on_the_results": {"notes": ["VASP then ran HSE06 on two of the defect's structures and on the perfect cell, with the atoms held. Those are the states that were stable in r²SCAN or might become so, and the hybrid hasn't tested any other charge. The valence-band top is the perfect cell's highest level, moved by r²SCAN's step from its k-point to the true top, and the gap of 1.7 eV is HSE06's by our DFT code.", "As the Fermi level rises through the gap, the defect's charge goes from +1 to 0. (+1/0) is shallow: no deeper state of its electron was found, and a hydrogen-like model with a calculated band mass of 0.12 free-electron masses binds it by under 0.01 eV. No negative state was found to be stable in the gap.", "Counting from the valence-band top, the study from r²SCAN's energies, in the same gap, has (+1/0) shallow, under 0.01 eV from the conduction-band bottom by a hydrogen-like model.", "At a charge of +1, it has 4 P at 2.55 Å, where Cd had 4 P at 2.56 Å."]}, "run_times": {"this_property": ["Our DFT code, r²SCAN single point (8 atoms, 75 k-points): 7 s on 4 vCPUs (Intel Xeon).", "Our DFT code, HSE06 single point with band energies (8 atoms, 75 k-points, bands at 3 k-points): 31 s on 16 vCPUs (AMD EPYC).", "Our DFT code, r²SCAN single point with band energies (8 atoms, 5×5×5 k-mesh, bands at 4 k-points): 11 s on 4 vCPUs (Intel Xeon).", "Our DFT code, r²SCAN DFPT Γ-point phonons, permittivity and Born charges with their ground state (8 atoms, 147 k-points, 256-point k-mesh for the field's response in a reduced basis): 2.2 min on 16 vCPUs (AMD EPYC).", "Our DFT code, r²SCAN DFPT permittivity and Born charges with their ground state (8 atoms, 600 k-points, 1,152-point non-uniform k-mesh for the field's response in a reduced basis): 15 min on 16 vCPUs (Intel Xeon).", "pydefect, finite-size charge corrections, 27 runs: 1 to 4 s each on 4 vCPUs, summing to 60 s.", "Its runs, timed or not, include those on the perfect crystal, and the semilocal search for the defect's structures."]}}